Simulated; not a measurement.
{"series": "Selective deposition: a molecule's loss from a layer of pyridine on each surface, by H₂ [hydrogen]", "what_changes": "the surface", "about": "These values are gathered from the members' own records, and the series may have further members that aren't given here. A pair of members is compared in the methods that have both. The methods disagree on it if two put it in opposite orders, each by more than any stated margin, and it's otherwise too close to tell if one is within that margin. Signs are counted likewise. A percentage is null where the mean size is within the margin. Agreement between methods doesn't show that they're right.", "quantities": [{"quantity": "the energy of the fastest reaction's top, from the reactants, in eV", "methods_and_checks": ["Each member is the first loss from one small, full layer, of a molecule from its better-held half (or of the nearest pairs, for a disulfide). A molecule's going back as it came is left out of the losses by heat. Which sorts were searched depends on what lies near those molecules, such as a proton of the face's, so a difference between members may be their packings' doing. A lower path, or another reaction altogether, may exist. Plane-wave PAW DFT on slabs in the DFT code. Learned potentials proposed the structures, r²SCAN+rVV10 converged them, and any other method is a single point on those. Energies have no zero-point terms. The fastest of the searched reactions is taken for each member, by transition-state theory at 250 °C and 10 Pa, so its sort can change along the series. No rate can exceed the gas's collisions with a site. A star marks what is bound to the surface, and an amorphous face is one small patch, whose sites may not be typical. A product can fall back until its by-product leaves, or until a further step uses it up, which is assumed to take a second. An H atom that splits off an arriving molecule on a metal is assumed not to return. This method's transition states missed our check against measurements: r²SCAN+rVV10 put 18 of 19, mostly of small molecules on silicon and metals, lower against the gas than experiments do, and was off by 0.38 eV on average (76% of their mean size, or 3.7 decades in a rate at 250 °C), and rev-vdW-DF2 by 0.30 eV (59%). A second check judged r²SCAN+rVV10's mean errors by pass marks that we fixed beforehand. Its measurements are mostly of small molecules, and its desorptions mostly of weakly bound ones, near 200 K. The 55 free-energy barriers to desorption from metals were 22% off, mostly too high, which passes, but is no better than guessing one value for all (rev-vdW-DF2 was 30% off, mostly too low, and misses). Without Au and Ag r²SCAN+rVV10's error is 32%, which would miss. The 31 on bare oxides and graphite were 18% off, which passes (rev-vdW-DF2 was 29% off, and misses). The 20 prefactors of desorption were 1.5 decades off, mostly too high, which only just passes, but is no better than guessing one value for all. The 16 free-energy barriers to a first reaction on metals were 26% off, mostly too low, which misses (rev-vdW-DF2 was 26% off, mostly too low, and misses). The 14 free-energy barriers to a layer's decomposition on metals were 51% off, mostly too high, which misses, and is no better than guessing one value for all (rev-vdW-DF2 was 50% off, and misses). The worst was four times too high, in a perfect layer that left its fragments no free site, and 3 more layers gave no value. The 10 chances that a precursor reacts at a collision were 4.2 decades off, too high in 8, which misses, and is no better than guessing one value for all (rev-vdW-DF2 was 4.0 decades off, too high in 8, and misses). About half of those references are our estimates from the dose that saturates a face, whereas the calculation is for its best site. The 12 chances that H₂ or CH₄ reacts at a collision with a metal were 1.6 decades off, too high in 12, which passes (rev-vdW-DF2 was 1.0 decades off, too high in 10, and passes). The 43 full layers' densities were 27% off, which misses. On metals the outcome was right for 42 of 43 molecules that react on heating, and 18 of 27 that leave whole, which misses. Another 5 of its slowest cases hadn't ended. No rate was checked for a precursor of Mo, Ru or Hf, on a native oxide, or for any precursor on a layer. These are calculated steps on ideal slabs, and no forecast of whether or where a film grows, even where the methods agree. A rule that we built on such steps called 22 of 50 published cases of selective deposition rightly (44%), where always saying “no selectivity” gets 25."], "members": [{"member": "bare Cu(111)", "note": "C₅H₄N* + H₂ → pyridine + H*. Its cell is the wider one.", "r²SCAN+rVV10": 0.7, "rev-vdW-DF2": 0.84, "optB88-vdW": 0.93}, {"member": "bare Mo(110)", "note": "C₅H₄N* + H₂ → pyridine + H*. Its saddle is DFT's version of a proposed path's top, and wasn't joined to the reactants and the product, so a higher one may lie on the way. The saddle relaxes back to a split H₂, whose energy is known only in r²SCAN+rVV10. The other methods' rates shift that by their median difference in 35 like losses on this face. In r²SCAN+rVV10 its products lie 0.94 eV above that top, which can matter more to its rate. Its cell is the wider one. The layer is crowded, in that its weakest molecule gains 1.4 eV less than a lone one in r²SCAN+rVV10. Any one molecule's loss can relieve that, so a fast loss may only thin the layer.", "r²SCAN+rVV10": 0.02, "rev-vdW-DF2": 0.14, "optB88-vdW": 0.24}, {"member": "bare Pt(111)", "note": "C₅H₄N* + H₂ → pyridine + H*. In r²SCAN+rVV10 its products lie 0.45 eV above that top, which can matter more to its rate. Its cell is the wider one. The layer is crowded, in that its weakest molecule gains 0.6 eV less than a lone one in r²SCAN+rVV10. Any one molecule's loss can relieve that, so a fast loss may only thin the layer.", "r²SCAN+rVV10": 0.32, "rev-vdW-DF2": 0.39, "optB88-vdW": 0.49}, {"member": "bare TiN(100)", "note": "C₅H₄N* + H₂ → pyridine + H*. In r²SCAN+rVV10 its products lie 0.32 eV above that top, which can matter more to its rate. Its cell is the wider one.", "r²SCAN+rVV10": 0.47, "rev-vdW-DF2": 0.5, "optB88-vdW": 0.54}]}, {"quantity": "the fastest reaction's barrier from the bound molecule, in eV"}, {"quantity": "the fastest reaction's effective free-energy barrier G at 250 °C and 10 Pa, in eV, such that its rate for a site is (kT/h) exp(−G/kT)"}]}